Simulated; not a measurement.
{"fragment": "SiH3OC(CF3)(CHC(CF3)(O))", "formula": "SiC5H4O2F6", "face": "Ir(211)", "about": "Part of a network of reactions for the thermal atomic layer deposition of Ir on itself. The slab was cut from the crystal at rev-vdW-DF2's lattice (a = 3.859 Å), and is 8.5 Å thick, with its lowest 50% of atoms held. It has (111) terraces three atoms wide, between (100) steps. In rev-vdW-DF2's tests of this slab with Cl, CO and an adatom, a finer k-mesh than the energies' moved an energy of adsorption by up to 0.008 eV (0.4%), a wider cell (where the site was the same) by 0.009 eV (0.5%), and more held layers by 0.02 eV (1.2%), where the percentages are of those energies' mean size.", "method": "Plane-wave PAW DFT. rev-vdW-DF2 made the structures and vibrations, from starts that learned potentials proposed, and r²SCAN+rVV10, optB88-vdW and RPBE are single points on those structures. optB88-vdW is close kin to rev-vdW-DF2, so their agreement shows little, and RPBE has no dispersion, so it binds large fragments too weakly. A star marks what is adsorbed. Each fragment is alone in its cell on a clean face, where a film that grows is crowded and rough. Energies are electronic, with no zero-point energy unless they say so. The slab is Ir120, with its lowest 60 atoms held, in a cell of 1.82 nm² by 27.5 Å, with a dipole correction. Its k-mesh is 2×2 shifted for structures and 2×2 shifted for energies, which are extrapolated from a Gaussian smearing of 0.2 eV. Each energy had a search for lower electronic states. rev-vdW-DF2's also tested for a magnet, and the other methods have spin only where it found one. Free molecules and solids were relaxed in rev-vdW-DF2 too, in cells and meshes of their own, and each method has one cutoff for them and the slab. Atoms count as bonded within 1.22 times the sum of their covalent radii plus 0.1 Å, and hollows of different stacking aren't told apart. Wavenumbers are with the slab held still, so by the reduced mass the stretch of a bond to one of its atoms is too low, by up to about half where that atom is much the lighter.", "search": "The learned potential PET-MAD relaxed 112 starts, which were made by bringing the free molecule down onto the face, so a form that lies behind a barrier isn't among them. It then tried 96 changes to the lowest. Another learned potential relaxed 144 more starts. DFT relaxed 4 of the proposed structures.", "known_errors": ["Against 9 binding energies of H, O and small molecules on Ru, Rh and Ir, derived from measurements, the mean absolute error was 0.33 eV (29% of the mean size) in rev-vdW-DF2, 0.49 (43%) in r²SCAN+rVV10, 0.33 (29%) in optB88-vdW and 0.29 (25%) in RPBE. In rev-vdW-DF2, all of them were too strong. RPBE's error is mostly that of NH₃ and two alkanes, which it binds too weakly or not at all. In rev-vdW-DF2, 7 differences between them of over 0.2 eV (0.61 on average) were 25% off, and 100% had the right sign. So rev-vdW-DF2 missed our pass mark (0.2 eV and 25%, with differences under 50% off and 85% right in sign). Trends between faces are barely tested. No measured case had a halogen, a precursor or a large ligand, or was on Mo or a compound.", "A random 75 early fragments were searched again, about three times as hard and from another seed. In rev-vdW-DF2 that found a state over 0.1 eV lower (3% of a mean formation energy) in 6 of them, by at most 0.8 eV. The larger ones among them had had about 50 to 65 starts on PET-MAD, where later ones have 112."], "first_starts_that_became_something_else_on_PET-MAD": {"cyclo[C(CF3)CHC(CF3)OSiHO]* + 2 H*": 38, "SiHOC(CF3)(CHC(CF3)(O))* + 2 H*": 22, "SiH2OC(CF3)(CHC(CF3)(O))* + H*": 8, "cyclo[C(CF3)CHC(CF3)OSiO]* + 3 H*": 7, "others": 6}, "adsorption_energy_eV": {"reaction": "SiH3OC(CF3)(CHC(CF3)(O))(g) → SiH3OC(CF3)(CHC(CF3)(O))*", "rev-vdW-DF2": -2.66, "r²SCAN+rVV10": -3.29, "optB88-vdW": -2.72, "RPBE": -0.75, "range": "2.54 eV, 108% of their mean size (0.63 eV without RPBE)", "signs": "agree"}, "formation_energy_eV": {"reaction": "2 H2O(g) + 5 CH4(g) + SiH4(g) + 6 HF(g) → SiH3OC(CF3)(CHC(CF3)(O))* + 15 H2(g)", "rev-vdW-DF2": 6.86, "r²SCAN+rVV10": 7.02, "optB88-vdW": 6.5, "RPBE": 10.56, "range": "4.06 eV, 52% of their mean size (0.52 eV without RPBE)", "signs": "agree"}, "desorption": {"about": "Whole, by detailed balance with an ideal gas, assuming that every collision sticks with no barrier, on 15 sites a nm². It may react sooner. The adsorbate's atoms vibrate harmonically on a rigid slab, with imaginary modes and those under 50 cm⁻¹ raised to that, which understates the entropy of what is loosely bound.", "°C": [200, 300, 400], "rev-vdW-DF2_zero_point_change_on_adsorbing_eV": -0.02, "free_energy_of_adsorption_at_10_Pa_eV": {"rev-vdW-DF2": [-1.14, -0.83, -0.51], "r²SCAN+rVV10": [-1.77, -1.46, -1.14], "optB88-vdW": [-1.21, -0.89, -0.58]}, "log10_rate_constant_per_s": {"rev-vdW-DF2": [-8.4, -3.6, -0.2], "r²SCAN+rVV10": [-15.1, -9.1, -4.9], "optB88-vdW": [-9.1, -4.1, -0.7], "range": [6.7, 5.5, 4.7]}, "unbound_at_this_structure_or_too_weakly_bound_for_a_rate_in": ["RPBE"]}, "in_rev-vdW-DF2": {"bonded": "O to 1 Ir; C to 1 Ir (×3)", "bonds_to_the_slab_Å": {"O1–Ir(s)": [2.05], "C2–Ir(s)": [2.14], "C3–Ir(s)": [2.16], "C5–Ir(s)": [2.15]}, "own_bonds_Å": {"O1–C2": 1.33, "C2–C3": 1.48, "C3–C5": 1.45, "C5–O6": 1.36, "O6–Si7": 1.69, "Si7–H8": 1.49, "Si7–H9": 1.49, "Si7–H10": 1.49, "C5–C11": 1.53, "C11–F12": 1.37, "C11–F13": 1.36, "C11–F14": 1.35, "C2–C15": 1.53, "C15–F16": 1.36, "C15–F17": 1.36, "C15–F18": 1.34}, "bader_charge_e": -0.61, "bader_charges_e": {"O1": -0.96, "C2": 0.59, "C3": -0.1, "C5": 0.55, "O6": -1.35, "Si7": 2.8, "C11": 1.74, "F12": -0.64, "F13": -0.62, "F14": -0.64, "C15": 1.75, "F16": -0.61, "F17": -0.63, "F18": -0.64}, "work_function_eV": {"clean": 5.53, "with_it": 5.56}, "d_band_centre_of_the_bonded_atoms_when_clean_eV": -1.9, "largest_move_of_a_slab_atom_Å": 0.14, "wavenumbers_cm-1": "26 37 53 54 61 62 76 81 119 135 163 204 208 241 254 269 300 313 381 414 427 451 487 514 533 547 608 646 668 674 689 694 737 778 819 887 895 929 951 997 1036 1058 1067 1096 1113 1185 1226 1269 1296 1391 2161 2171 2186 3066", "poses_and_their_eV_above_it_on_the_structures_mesh": [["O to 1 Ir; C to 1 Ir (×3)", 0.0], ["O to 1 Ir; C to 1 Ir (×2)", 0.18]], "structure_Å": "O1 0.00 0.00 2.01; C2 -0.91 -0.97 2.09; C3 -0.51 -2.39 2.13; H4 -1.23 -3.08 2.59; C5 0.86 -2.83 2.04; O6 1.95 -2.02 2.04; Si7 2.45 -0.75 3.04; H8 3.77 -1.19 3.55; H9 1.48 -0.59 4.16; H10 2.62 0.48 2.23; C11 1.22 -4.11 2.81; F12 0.22 -5.05 2.78; F13 1.42 -3.80 4.12; F14 2.34 -4.69 2.36; C15 -2.20 -0.63 2.86; F16 -1.98 -0.82 4.19; F17 -3.22 -1.45 2.50; F18 -2.60 0.64 2.69; Ir(s) -0.67 -0.24 0.09; Ir(s) -0.06 -3.01 0.11"}, "doubts": ["Some of these results are doubtful; see the notes after them."], "notes_on_the_results": {"doubts": ["In DFT 2 of its 4 starts didn't stay whole, and the lowest of those became cyclo[C(CF3)CHC(CF3)OSiHO]* + 2 H*, so this minimum may be a high and short-lived one, whose energy is no guide to how strongly the face binds it."]}, "run_times": ["a search for a fragment's poses with the learned potential PET-MAD (138 atoms): 3,165 s on 16 vCPUs (Intel Xeon).", "relaxations with a learned potential, and not DFT (138 atoms): 36 s on one shared H100.", "rev-vdW-DF2 relaxation of a slab, 5 runs (120 to 138 atoms): 117 to 2,107 s each on 16 vCPUs (AMD EPYC, Intel Xeon).", "rev-vdW-DF2 single point on a slab, with a search for lower electronic states, 3 runs (120 to 138 atoms): 104 to 793 s each on 16 vCPUs (AMD EPYC).", "r²SCAN+rVV10 single point on a slab, with a search for lower electronic states, 2 runs (120 to 138 atoms): 311 to 434 s each on 16 vCPUs (AMD EPYC, Intel Xeon).", "optB88-vdW single point on a slab, with a search for lower electronic states, 2 runs (120 to 138 atoms): 120 to 312 s each on 16 vCPUs (AMD EPYC, Intel Xeon).", "RPBE single point on a slab, with a search for lower electronic states, 2 runs (120 to 138 atoms): 76 to 178 s each on 16 vCPUs (AMD EPYC, Intel Xeon).", "rev-vdW-DF2 force constants of an adsorbate by finite differences in the DFT code, 3 runs (138 atoms): 1,760 to 5,386 s each on 16 vCPUs (AMD EPYC, Intel Xeon)."]}